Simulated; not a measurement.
{"formula": "NbFeRhIr", "space_group": "I-4m2", "property": "magnetic ground state among collinear orders", "method": {"name": "r²SCAN", "program": "dft", "known_error": "On metals of V to Ni other than oxides and halides in our tests, it told rightly whether a magnet has a net moment or is an antiferromagnet in 82 of 96, made strong magnets' net moments 14% too large on average, and gave moments to 13 of 22 that have no magnetic order. Its competing phases and elements may have used any of our builds. Put on one zero, their energies agreed within 0.13 meV per atom in nine of ten, but about one magnetic run in fifty ended in another state."}, "notes": ["The moments are spins alone, and a site's is that within a sphere whose radius is about 0.4 of its atom's shortest bond.", "The values with spin–orbit coupling rest on a further run, with no atom moved and the spins started along c. All the others leave it out.", "r²SCAN puts the magnetic metals Cr, Fe and Co too low in energy beside many of their compounds, so one that has been made can seem unstable, most of all where that element is among its competing phases.", "Plain r²SCAN's moments in the antiferromagnetic metals that we tested were about right where the measured ones are large, but 1 to 2 μB too high where those are about 2 μB or less. Plain r²SCAN also gives moments, small or large, to many metals that have no magnetic order."], "caution": "Some of these results are doubtful; see the notes after them.", "values": {"magnetic_order": "antiferromagnetic", "kind_of_order_is_decided_in_this_method": true, "net_moment_μB_per_formula_unit": 0.0, "site_moments_μB": {"Fe": [3.06, -3.06]}, "with_spin_orbit": {"sizes_of_spin_moments_μB": {"Fe": 3.06}}, "without_it_on_the_same_k_points": {"sizes_of_spin_moments_μB": {"Fe": 3.07}}, "list_of_orders": [{"order": "the ground state's order (spins opposed in all of the Fe–Fe pairs at 3.97 Å, half at 4.63 Å and all at 7.36 Å)", "energy_meV_per_magnetic_atom": -34}, {"order": "spins opposed in all of the Fe–Fe pairs at 3.97 Å, half at 4.63 Å and none at 7.36 Å", "energy_meV_per_magnetic_atom": -6.1}, {"order": "parallel spins", "energy_meV_per_magnetic_atom": 0}, {"order": "spins opposed in none of the Fe–Fe pairs at 3.97 Å, all at 4.63 Å and none at 7.36 Å", "energy_meV_per_magnetic_atom": 19.4}]}, "structure": {"cell": {"a": 3.976, "c": 7.34}, "sites": [["Nb", "2a", 0, 0, 0], ["Fe", "2b", 0, 0, 0.5], ["Rh", "2c", 0, 0.5, 0.25], ["Ir", "2d", 0, 0.5, 0.75]], "relaxed_in": "r²SCAN", "starting_structure": "a calculated one from the Alexandria database"}, "ground_state": {"method": "r²SCAN", "program": "dft", "energy_above_hull_meV_per_atom": 32}, "notes_on_the_results": {"notes": ["By their coarse meshes of k-points, the list's energies can be several meV off.", "Spins are opposed in all of the Fe–Fe pairs at 3.98 Å and in half at 4.62 Å. The spins form (111) layers 1.3 Å apart, two up and two down.", "This is the lowest state found from six collinear starts. The list's distances and energies, per Fe, are from rougher runs with fewer k-points, on the structure relaxed from parallel spins. With the two compared states relaxed and with the full k-points, this state lies 35 meV per Fe below parallel spins. The list leaves out further states, from +29 up."]}}